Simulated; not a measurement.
{"film": "amorphous In–Ga oxide (In:Ga = 1:1)", "defect": "one added O", "series": "Added O atoms in amorphous In–Ga oxide (In:Ga = 1:1), from site to site", "method": "Plane-wave PAW DFT in our DFT code, at the one k-point (¼, ¼, ¼) and at the film's own fixed lattice. r²SCAN found the structures, with the middle of a smooth cutoff at 330 eV in the searches and then at 540 eV. HSE06, DD-PBE0 and HISS are single points at those structures, at 510 eV. DD-PBE0 has 1/ε∞ = 0.275 of exact exchange, by the film's calculated ε∞, and HISS is a double range-separated hybrid. An even number of electrons was relaxed without spin, and then tested for a lower magnetic state in r²SCAN, but in the hybrids only at a peroxide's saddles with a narrow gap. \"HSE06, relaxed\" is no single point, but has each structure converged again in HSE06. At each charge DFT relaxed starting structures about the site. Where a first round of those gave a form of the wanted sort, with an even number of electrons, a learned potential proposed more. The lowest form of that sort was taken, which needn't be the lowest in the cell. Where hops were searched, it then settled, step by step, into any lower minimum that it reaches with its charge kept, either over less than 0.2 eV or, if that minimum is no hop away, by a way no higher than its lowest hop. The film wasn't annealed about it. At −2 the added O is an oxide ion like the rest, and is taken to be the one that is left over when all O are matched to the perfect film's sites by the least movement. At 0 two O are bonded, as a peroxide. The first starts lay within about 3.5 Å of the chosen O, and were followed wherever they relaxed to. The charge −1, which has one hole within 4.2 Å of the added O, was searched from their forms. A single hole counts as trapped if two atoms have at least 0.45 of its spin in r²SCAN, by Hirshfeld's moments. r²SCAN tends to spread a hole, and to distort the film too little about it. It may find none where a hybrid would, and the hybrids' single points may bind one too weakly. That, or a missed form, would make the correlation energy U too low. So a hole was also relaxed in HSE06 directly, with the metals pushed back from one O near the defect, and the spin set there. It began from r²SCAN's lowest minimum, or from the form with no hole, and r²SCAN's starts may include its result. In \"HSE06, relaxed\", levels and comparisons between sites take the lower of the two forms, unless that hole went over 4.2 Å away. Where it's over 0.1 eV the lower, those comparisons leave out the other methods' values that involve this charge, as a film's means always do. They leave out those values in every method where HSE06's hole didn't stay at the defect, and r²SCAN's lies over 0.2 eV above one that spread or went elsewhere. A formation energy has the Fermi level at the same method's conduction edge, counts O from ½O₂ at rest, and has Kumagai and Oba's correction for a charge's images. A level (q/q′) is the Fermi level at which those charges' lowest forms tie. Unless they say otherwise, levels are counted from the same method's conduction edge in the perfect cell, with its atoms at rest, so a positive one is in the band. The valence edge is that cell's highest filled level, and a level under it means that the holes would rather be in the band. Two charges' forms may lie at different places, and what is calculated from both then includes the energy of that move. The edges are from a 2×2×2 mesh through Γ. Electrons that spread over more than a quarter of the atoms are the band's, and give no value. Atoms' charges and spins, lengths and harmonic wavenumbers are r²SCAN's, the last with all but the defect's own atoms held. A free energy adds the ideal gases, those atoms' modes and an O₂'s spin states, less the chosen O's three modes for each O of the film that those atoms include or replace, and no other change in the film's vibrations or edges. To see whether the glass itself had relaxed, each of r²SCAN's forms was undone and relaxed, which can miss a gain. A form one hop away wasn't, and may include one. It's the end of a hop that was recorded, and others may end lower. In, Ga and Zn count as bonded to O, F or N within 2.65, 2.35 and 2.5 Å, and to Cl within 0.35 more. Two anions are bonded within 2.1 Å, or 2.3 with Cl. A metal's count of O leaves out an added O₂. Its bond to O is broken or made if it passes that length by 0.15 Å on both sides. Coordinates are in Å from the middle of the defect's anions, or from the O that has most of a lone hole, as are a form's distances to the chosen site and to other forms. The film's change leaves out any atom that is added or taken out, with its bonds.", "film's_making": "The film is modelled by 8 cubic, periodic and stoichiometric cells of 180 atoms, with no surface and no hydrogen of their own. A learned potential cooled each from a melt, at 10 K/ps from 1,900 to 700 K, at no pressure. r²SCAN relaxed the cells to zero pressure, though a cube keeps a shear stress of about 1 GPa, and aged them: it put a vacancy (neutral, and +2) or a proton at each O, or a hydride beside each metal atom, relaxed, undid that and relaxed again, and kept any form that was over 0.04 eV lower with no O–O or metal–metal bond. A wider search can still find lower ones. A sputtered or ALD film isn't made so, and its structure may differ.", "known_errors": "At 30 sites of ten such defects in three compositions, r²SCAN's search was repeated with up to twice the starts and other random shakes. Of their 55 forms, 51 kept their energy within 0.05 eV. The other four differed by 0.3 to 0.5 eV (20 to 35% of r²SCAN's mean gap), two each way, so a search can miss a lower form. In cells four times as large, relaxed again in r²SCAN at the lower cutoff and with no new search, 55 formation energies moved by 0.13 eV, and 39 levels by 0.12 (root mean squares; both about 9% of that gap). Those of charged added O, of two holes and of two trapped electrons moved by up to 0.5. At the same structures, 16 r²SCAN levels differed in VASP by 0.04 eV, and 47 formation energies by 0.08 (root mean squares; 3 and 6% of that gap). From each method's conduction edge, 27 two-electron levels of added O, and of N, F or Cl in an O's place, lay on average 0.60 eV higher in r²SCAN than in the RPA with G₀W₀'s edge, and 0.42 higher in HSE06 (20 and 14% of G₀W₀'s gap). DD-PBE0's and HISS's differed from the RPA's by 2 and 4% of it (root mean squares).", "lab_check": "No energy or level of this defect in an amorphous film was compared with a measurement, so those and their trends with composition are unchecked. We found no sound measured energy of a peroxide of In, Ga or Zn. In crystals, the enthalpies of making Li₂O₂, SrO₂ and BaO₂ from their metals' oxides and O₂ were compared with measured ones, at 298 K and with r²SCAN's harmonic modes. HSE06's were too high by 0.29 eV for each added O (a root mean square; 49% of their size), which misses our bar of 0.2 eV, DD-PBE0's by 49%, HISS's by 41% and r²SCAN's by 27%. HSE06's changes between metals were off by 17% of the measured changes, within our bar of 50%. HSE06's gap of amorphous InGaZnO₄ is 21% under measured ones, and DD-PBE0's and HISS's are 8 to 9% over.", "cell": {"atoms": "In36 Ga36 O108", "side_Å": 13.21, "film's_density_g/cm³": 6.02}, "site": "cell 2, site 133, an O that was chosen at random, apart from its cell's others", "cell's_gap_eV": {"r²SCAN": 1.57, "HSE06": 2.59, "DD-PBE0": 3.52, "HISS": 3.54, "HSE06, relaxed": 2.65}, "calculated_static_permittivity_in_the_correction": 12.9, "charges": [{"charge": "0", "starting_structures": "42", "it_is": "a peroxide ion", "bonds": ["O–O at 1.481 Å"], "its_anions": [{"atom": "O", "its_metals_(and_how_many_O_each_has)": "Ga at 1.96 Å (4 O), Ga at 2.01 Å (5 O)", "Bader_charge_e": -0.76}, {"atom": "O", "its_metals_(and_how_many_O_each_has)": "Ga at 1.89 Å (4 O)", "Bader_charge_e": -0.68}], "from_the_chosen_site_Å": 2.98, "film's_change": {"furthest_move": "O by 0.53 Å", "move_over_0.5_Å": "1 O", "bonds_broken": "1 Ga–O"}, "atoms_within_3.5_Å_xyz": "O 0.07 -0.73 -0.11; O -0.07 0.73 0.11; Ga 0.50 0.99 1.88; Ga -1.69 -1.58 -0.02; Ga 1.93 -1.34 0.34; O 2.12 0.18 1.53; O -2.50 -0.77 1.37; O -2.45 1.46 -0.94; In 1.94 0.97 -2.08; O 0.05 0.44 -3.03; O 2.88 -0.72 -1.25; O -0.49 0.45 3.27; In -2.09 0.25 -2.60; O 1.59 -2.90 -0.71; O -2.84 -1.24 -1.44; O 0.90 2.84 1.75; O -1.20 -3.24 -0.50; Ga 1.21 3.28 -0.17", "its_own_atoms'_wavenumbers_cm⁻¹": [882, 538, 507, 293, 236, 212], "formation_energy_eV": {"r²SCAN": 0.91, "HSE06": 1.12, "DD-PBE0": 1.11, "HISS": 1.06, "HSE06, relaxed": 1.12}, "to_add_for_a_free_energy_eV": {"against": "0.2 bar of O₂"}}, {"charge": "−1", "starting_structures": "8", "its_anions": [{"atom": "O", "its_metals_(and_how_many_O_each_has)": "Ga at 1.84 Å (4 O), Ga at 1.94 Å (6 O)", "Bader_charge_e": -0.94, "spin": 0.61}], "atoms_with_at_least_0.1_of_the_hole's_spin": [{"atom": "O", "its_metals_(and_how_many_O_each_has)": "Ga at 1.84 Å (4 O), Ga at 1.94 Å (6 O)", "Bader_charge_e": -0.94, "spin": 0.61, "is_the_defect's_own_atom": true}, {"atom": "O", "its_metals_(and_how_many_O_each_has)": "Ga at 2.00 Å (6 O), In at 2.11 Å (6 O), In at 2.23 Å (6 O)", "Bader_charge_e": -1.16, "spin": 0.25, "from_the_first_Å": 2.29, "is_the_defect's_own_atom": false}], "from_the_chosen_site_Å": 1.36, "film's_change": {"furthest_move": "O by 0.95 Å", "move_over_0.5_Å": "1 O", "bonds_broken": "1 Ga–O", "bonds_made": "2 In–O"}, "atoms_within_3.5_Å_xyz": "O 0.00 0.00 0.00; Ga 0.38 -1.35 1.19; Ga 1.22 1.40 -0.57; O 1.18 1.35 1.42; O -0.51 2.46 -0.68; O -2.22 -0.41 -1.33; Ga -1.97 1.41 -1.22; O 0.10 -2.76 -0.05; O -2.40 1.27 0.86; O 2.18 -1.67 0.99; O 1.13 1.06 -2.51; O 2.85 0.31 -0.74; In -0.59 2.49 1.62; O -0.47 -1.44 2.77; In 2.06 -0.83 -2.55; In -3.33 -0.71 0.52", "formation_energy_eV": {"r²SCAN": 0.2, "HSE06": 0.48, "DD-PBE0": 0.08, "HISS": 0.06, "HSE06, relaxed": 0.45}, "of_which_the_images'_correction_in_r²SCAN_eV": 0.1, "the_hole_as_it_relaxed_in_HSE06_directly,_with_that_method's_lengths_and_spins": {"its_anions": [{"atom": "O", "its_metals_(and_how_many_O_each_has)": "Ga at 1.84 Å (4 O), Ga at 1.95 Å (6 O)", "spin": 0.66}], "atoms_with_at_least_0.1_of_the_hole's_spin": [{"atom": "O", "its_metals_(and_how_many_O_each_has)": "Ga at 1.84 Å (4 O), Ga at 1.95 Å (6 O)", "spin": 0.66, "is_the_defect's_own_atom": true}, {"atom": "O", "its_metals_(and_how_many_O_each_has)": "Ga at 1.99 Å (6 O), In at 2.10 Å (6 O), In at 2.23 Å (6 O)", "spin": 0.25, "from_the_first_Å": 2.24, "is_the_defect's_own_atom": false}], "from_the_chosen_site_Å": 1.32, "from_the_other_charges'_forms_Å": {"0": 1.9, "−2": 0.8}, "film's_change": {"furthest_move": "O by 0.95 Å", "move_over_0.5_Å": "1 O", "bonds_broken": "1 Ga–O", "bonds_made": "2 In–O"}, "formation_energy_eV": {"HSE06, relaxed": 0.45}}}, {"charge": "−2", "starting_structures": "39", "it_is": "an oxide ion", "its_anions": [{"atom": "O", "its_metals_(and_how_many_O_each_has)": "Ga at 1.84 Å (4 O), Ga at 1.88 Å (6 O), In at 2.37 Å (6 O)", "Bader_charge_e": -1.3}], "from_the_chosen_site_Å": 1.91, "film's_change": {"furthest_move": "O by 0.89 Å", "move_over_0.5_Å": "2 O", "bonds_broken": "1 Ga–O", "bonds_made": "2 In–O"}, "atoms_within_3.5_Å_xyz": "O 0.00 0.00 0.00; Ga 0.09 -0.86 1.62; Ga 0.87 1.67 0.08; In 1.54 -0.52 -1.72; O 0.87 1.46 -1.97; O -0.21 -2.56 0.69; O 2.59 0.69 -0.10; O 0.82 1.57 2.08; O -2.71 -0.10 -0.77; O -0.82 2.71 -0.05; O 1.90 -1.36 1.62; Ga -2.28 1.68 -0.62; O -0.21 -1.10 -2.87; O -2.69 1.53 1.44; Ga 1.62 -2.97 0.52; O -0.78 -1.00 3.23", "its_own_atoms'_wavenumbers_cm⁻¹": [654, 488, 307], "highest_filled_Kohn–Sham_level,_where_it's_over_the_valence_edge_and_lies_at_the_defect,_from_the_conduction_edge_eV": {"r²SCAN": -1.04, "HSE06": -2.1, "DD-PBE0": -3.04, "HISS": -3.08, "HSE06, relaxed": -2.18}, "formation_energy_eV": {"r²SCAN": -0.69, "HSE06": -0.72, "DD-PBE0": -1.53, "HISS": -1.57, "HSE06, relaxed": -0.81}, "of_which_the_images'_correction_in_r²SCAN_eV": 0.42, "to_add_for_a_free_energy_eV": {"against": "0.2 bar of O₂", "100 °C": 0.4}}], "between_the_charges'_forms_in_r²SCAN_Å": {"0 and −1": 1.9, "0 and −2": 1.6, "−1 and −2": 0.8}, "levels_from_the_conduction_edge_eV": {"(0/−2)": {"r²SCAN": -0.8, "HSE06": -0.92, "DD-PBE0": -1.32, "HISS": -1.32, "HSE06, relaxed": -0.97}, "(0/−1)": {"r²SCAN": -0.7, "HSE06": -0.64, "DD-PBE0": -1.04, "HISS": -1.0, "HSE06, relaxed": -0.67}, "(−1/−2)": {"r²SCAN": -0.89, "HSE06": -1.2, "DD-PBE0": -1.6, "HISS": -1.63, "HSE06, relaxed": -1.26}}, "those_levels_over_the_valence_edge_eV": {"(0/−2)": {"r²SCAN": 0.77, "HSE06": 1.67, "DD-PBE0": 2.2, "HISS": 2.22, "HSE06, relaxed": 1.69}, "(0/−1)": {"r²SCAN": 0.86, "HSE06": 1.95, "DD-PBE0": 2.49, "HISS": 2.54, "HSE06, relaxed": 1.98}, "(−1/−2)": {"r²SCAN": 0.68, "HSE06": 1.39, "DD-PBE0": 1.92, "HISS": 1.91, "HSE06, relaxed": 1.39}}, "correlation_energy_U,_the_second_electron's_level_less_the_first's_eV": {"r²SCAN": -0.19, "HSE06": -0.56, "DD-PBE0": -0.57, "HISS": -0.63, "HSE06, relaxed": -0.59}, "stablest_of_these_charges_at_the_conduction_edge,_before_any_hop": {"r²SCAN": "−2", "HSE06": "−2", "DD-PBE0": "−2", "HISS": "−2", "HSE06, relaxed": "−2"}, "those_methods_agree_on_it": true, "note_on_the_runs": "A run of rough relaxations has up to four, with the time of all and the steps of the longest.", "run_times": ["rough r²SCAN relaxations of a search, in our DFT code, 33 runs (180 to 181 atoms): 227 to 2,250 s each on 4 vCPUs (AMD EPYC, Intel Xeon).", "relaxations with a learned potential, and not DFT, 2 runs (181 atoms): 9 s each on one shared H100.", "r²SCAN relaxation and single point, in our DFT code, 4 runs (180 to 181 atoms): 189 to 628 s each on 8 vCPUs (AMD EPYC, Intel Xeon).", "single points in HSE06, DD-PBE0, HISS, with the search for lower states, in our DFT code, 3 runs (181 atoms): 63 to 143 s each on one H100.", "HSE06 relaxation and single point, in our DFT code, 4 runs (181 atoms): 25 to 61 s each on one H100.", "r²SCAN force constants by finite differences, in our DFT code, 3 runs (180 to 181 atoms): 243 to 1,313 s each on 8 vCPUs (AMD EPYC, Intel Xeon).", "the molecule O₂ in each method, in our DFT code (2 atoms): 256 s on 8 vCPUs (AMD EPYC).", "rough r²SCAN relaxations of a search, in our DFT code (180 atoms): 43 s on 8 vCPUs (AMD EPYC).", "single points in HSE06, DD-PBE0, HISS, with the search for lower states, in our DFT code (180 atoms): 56 s on one H200.", "HSE06 relaxation and single point, in our DFT code (180 atoms): 21 s on one H200.", "single points in r²SCAN, HSE06, DD-PBE0, HISS, with the search for lower states, in our DFT code (180 atoms): 158 s on one H200.", "single points in HSE06, with the search for lower states, in our DFT code (180 atoms): 37 s on one H200."]}